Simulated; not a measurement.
{"formula": "RhPd7Pt4", "space_group": "P-3m1", "property": "relaxed structure and formation energy", "method": {"name": "r²SCAN", "program": "dft", "known_error": "On alloys and other crystals with few anions or none in our tests, it missed measured formation enthalpies by 0.05 eV per atom and volumes by 1.5% on average. Its competing phases and elements may have used any of our builds. Put on one zero, their energies agreed within 0.13 meV per atom in nine of ten, but about one magnetic run in fifty ended in another state."}, "notes": ["A learned potential took the relaxation's first steps, and DFT finished it. No distortion of lower symmetry was looked for, except any that an order of spins or orbitals brings, so the crystal may be unstable against one.", "The values with spin–orbit coupling rest on a further run, with no atom moved and the spins started along c. All the others leave it out.", "The hull is built from a list of measured and predicted phases of these elements, in the same method. Most of those were relaxed by a learned potential and then loosely by DFT, which in a few left the potential's cell as it was.", "In our tests the cohesive energies of 22 transition metals missed by 0.4 eV per atom on average, and a compound carries its elements' errors in proportion.", "The states at the Fermi level are averaged over about 0.1 eV.", "A label such as Pd1 counts that element's sites, in the structure's order.", "The formation energy is relative to fcc Rh, fcc Pd (ferromagnetic in r²SCAN, unlike the real metal; the moments lower that metal by about 10 meV per Pd atom) and fcc Pt.", "Our list of phases has no other structure of this formula, so none was compared.", "A non-collinear magnetic order, of which none was calculated, may be lower.", "The magnetic orders were compared without spin–orbit coupling, which is strong on Rh, and can change which is lowest.", "r²SCAN can give a metal moments that are too large, or that the real one lacks, and can choose the wrong order."], "caution": "Some of these results are doubtful; see the notes after them.", "structure": {"cell": {"a": 2.755, "c": 27.332}, "sites": [["Rh", "1a", 0, 0, 0], ["Pd", "1b", 0, 0, 0.5], ["Pd", "2c", 0, 0, 0.2496], ["Pd", "2d", "1/3", "2/3", 0.0807], ["Pd", "2d", "1/3", "2/3", 0.3323], ["Pt", "2d", "1/3", "2/3", 0.5837], ["Pt", "2d", "1/3", "2/3", 0.8347]], "relaxed_in": "r²SCAN", "before_relaxation": {"source": "a calculated one from the Alexandria database", "space_group": "P-3m1", "cell": {"a": 2.781, "c": 27.451}, "sites": [["Rh", "1a", 0, 0, 0], ["Pd", "1b", 0, 0, 0.5], ["Pd", "2c", 0, 0, 0.249], ["Pd", "2d", "1/3", "2/3", 0.0806], ["Pd", "2d", "1/3", "2/3", 0.3321], ["Pt", "2d", "1/3", "2/3", 0.5838], ["Pt", "2d", "1/3", "2/3", 0.8353]]}}, "values": {"formation_energy_eV_per_atom": -0.012, "energy_above_hull_meV_per_atom": 19, "cohesive_energy_eV_per_atom": 4.75, "band_gap_eV": 0.0, "states_at_fermi_level_per_eV_per_atom": 1.57, "unenhanced_sommerfeld_coefficient_mJ_per_K2_per_mol_of_atoms": 3.71, "density_g_per_cm3": 15.05, "volume_Å3_per_atom": 14.97, "magnetic_order": "ferromagnetic", "kind_of_order_is_decided_in_this_method": false, "net_moment_μB_per_formula_unit": 4.6, "formation_energy_with_spin_orbit_eV_per_atom": -0.014, "band_gap_with_spin_orbit_eV": 0.0, "states_at_fermi_level_with_spin_orbit_per_eV_per_atom": 1.61, "dimensions_of_bonding": 3, "is_polar": false, "nearest_neighbours_Å": {"Rh–Pd": 2.72, "Pd–Pd": 2.75, "Pt–Pt": 2.75}, "neighbours": {"Rh": "6 Pd at 2.72 Å and 6 Rh at 2.75 Å [cuboctahedron]", "Pd1": "6 Pd at 2.75 Å and 6 Pt at 2.79 Å [cuboctahedron]", "Pd2 and Pd4": "9 Pd at 2.75 to 2.76 Å and 3 Pt at 2.79 to 2.80 Å [cuboctahedron]", "Pd3": "3 Rh at 2.72 Å, 6 Pd at 2.75 Å and 3 Pt at 2.81 Å [cuboctahedron]", "Pt1 and Pt2": "6 Pt at 2.75 Å and 6 Pd at 2.79 to 2.81 Å [cuboctahedron]"}, "lowest_mixture_of_other_formulas": [{"formula": "Pd5Pt3", "space_group": "R-3m", "share_of_atoms": 0.667, "formation_energy_eV_per_atom": -0.035, "structure_is_from": "Alexandria"}, {"formula": "Pd3Pt", "space_group": "Cmmm", "share_of_atoms": 0.222, "formation_energy_eV_per_atom": -0.026, "structure_is_by_analogy": true}, {"formula": "Rh3Pt", "space_group": "I4/mmm", "share_of_atoms": 0.111, "formation_energy_eV_per_atom": -0.023, "structure_is_from": "the Materials Project"}], "energy_above_that_mixture_meV_per_atom": 19}, "notes_on_the_results": {"notes": ["The magnetic order is undecided, since the lowest states are too close to rank with confidence."]}, "run_times": {"relaxation_and_ground_state": ["The learned potential PET-MAD, first guess at the structure, which DFT may not use (12 atoms): 14 s on 4 vCPUs (AMD EPYC).", "r²SCAN single point, 2 runs (12 atoms): 15 s (64 k-points, spin-polarised) and 19 s (392 k-points, light settings) on 4 vCPUs (AMD EPYC).", "r²SCAN single point, 7 runs (spin-polarised): from 13 s (12 atoms, 392 k-points, light settings) to 47 s (24 atoms, 196 k-points, light settings) on 16 vCPUs (AMD EPYC), summing to 2.7 min.", "r²SCAN relaxation, 2 runs (12 atoms, spin-polarised): 15 s (225 k-points, 5 steps) and 32 s (648 k-points, 4 steps) on 16 vCPUs (AMD EPYC).", "r²SCAN single point, 5 runs (24 atoms, 196 k-points, spin-polarised, light settings): 2.1 to 4.1 min each on 16 vCPUs (AMD EPYC), summing to 13 min.", "r²SCAN single point with band energies (12 atoms, 648 k-points, bands at 122 k-points, spin-polarised): 35 s on 16 vCPUs (AMD EPYC).", "r²SCAN single point with density of states (12 atoms, 144 k-points, 1,152-point k-mesh for the density of states, spin-polarised): 23 s on 16 vCPUs (AMD EPYC).", "r²SCAN+SOC single point with density of states (12 atoms, 144 k-points, 1,152-point k-mesh for the density of states): 57 s on 16 vCPUs (AMD EPYC).", "Together these used 5.0 vCPU-hours."]}}